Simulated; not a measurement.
{"formula": "Ni5InP", "space_group": "P4/mmm", "property": "surface energy and work function", "of": {"face": "(1 0 1)", "termination": "half a plane of Ni, with Ni at 0.63 Å and Ni at 0.95 Å beneath it as cut"}, "method": {"name": "r²SCAN on a slab", "program": "dft", "known_error": "In our r²SCAN tests, work functions were 0.2 eV too low on average and up to 0.7 (37 faces of 16 crystals), and five elements' mean surface energies within 21% of measurement; compounds' are untested."}, "notes": ["The slab has no spin, so any moment that Ni would take up at the face is left out.", "The surface stress is rough: in our test on one face of a metal, it went from 0.8 to 1.9 N/m with the mesh and the thickness.", "The cut leaves half of one plane on each side, and a face that ends in a whole plane can have very different values.", "The cut breaks 33.6 Ni–Ni (2.54 to 2.64 Å), 14.9 Ni–In (2.58 to 2.64 Å) and 7.5 Ni–P (2.22 Å) bonds per nm², for the two new faces together.", "The slab is bare and stoichiometric. A learned potential (PET-OMat) chose its cut and starting positions, from which r²SCAN relaxed it. A reconstruction may have been missed, and no other thickness was tried."], "values": {"surface_energy_J_per_m2": 1.91, "work_function_eV": 4.3, "tensile_surface_stress_averaged_over_directions_N_per_m": 0.3, "outer_atoms_move_out_from_slab_middle_A": {"Ni": -0.27}}, "structure": {"cell": {"a": 3.652, "c": 6.368}, "sites": [["Ni", "1a", 0, 0, 0], ["Ni", "4i", 0, 0.5, 0.3004], ["In", "1c", 0.5, 0.5, 0], ["P", "1b", 0, 0, 0.5]], "relaxed_in": "r²SCAN", "starting_structure": "a calculated one, made by putting other elements into a structure from the Materials Project or the Crystallography Open Database and relaxing it with the learned potential PET-OMat", "slab": {"atoms": 56, "thickness_A": 12.7, "surface_cell": {"a": 7.3, "b": 7.34, "gamma": 90.0}}}, "ground_state": {"method": "r²SCAN", "program": "dft", "energy_above_hull_meV_per_atom": 0, "magnetic_order": "none"}, "notes_on_the_results": {"notes": ["Another cut of this face gives 1.92 J/m², as the mean of its two sides."]}, "run_times": {"this_property": ["The learned potential PET-OMat, first guess at the structure, which DFT may not use (7 atoms): 13 s on 4 vCPUs (AMD EPYC).", "The learned potential PET-OMat, screening and relaxations of candidate slabs, 4 runs (at most 112 atoms): from 31 s (1 face) to 4.4 min (13 faces) on 16 vCPUs, summing to 6.5 min.", "r²SCAN relaxation in a fixed cell, 5 runs (cell with vacuum): from 23 s (28 atoms, 49 k-points, 4 steps) to 60 s (56 atoms, 30 k-points, 4 steps) on 16 vCPUs, summing to 3.3 min.", "r²SCAN single point, 8 runs: from 14 s (14 atoms, 1,350 k-points) to 2.8 min (56 atoms, 64 k-points, cell with vacuum) on 16 vCPUs, summing to 6.3 min.", "r²SCAN single point, 2 runs (7 atoms): 68 s (2,430 k-points) and 87 s (2,520 k-points) on 4 vCPUs (Intel Xeon).", "Together these used 4.5 vCPU-hours.", "These runs were for 5 cuts of its faces together."]}}